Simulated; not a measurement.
{"formula": "Sr2YCu2NiO7", "space_group": "Ima2", "property": "relaxed structure and formation energy", "method": {"name": "r²SCAN+U (U = 3 eV on Cu and 2.4 eV on Ni)", "program": "dft", "known_error": "On oxides, oxysalts and halides of mono- and divalent Cu in our tests, each left out of the fit of its elements' energies, it missed measured formation enthalpies by 0.02 eV per atom on average. Its competing phases and elements may have used any of our builds. Put on one zero, their energies agreed within 0.13 meV per atom in nine of ten, but about one magnetic run in fifty ended in another state."}, "notes": ["A learned potential took the relaxation's first steps, and DFT finished it. No distortion of lower symmetry was looked for, except any that an order of spins or orbitals brings, so the crystal may be unstable against one.", "The hull is built from a list of measured and predicted phases of these elements, in the same method. Most of those were relaxed by a learned potential and then loosely by DFT, which in a few left the potential's cell as it was.", "The energies of the metals with a U, and of O₂, F₂ and Cl₂, each have a shift that is fitted to measured formation enthalpies.", "A label such as O1 counts that element's sites, in the structure's order.", "In our tests on ten oxides and oxychlorides of divalent Cu, the gap in r²SCAN with a U missed measured ones by 0.4 eV on average, and was from 1.0 too narrow to 0.4 too wide.", "r²SCAN+U can choose the wrong magnetic order, or give one to a crystal that really has none.", "Where Cu is beyond divalent, the gap and the moments can be false: r²SCAN with a U gave both to LaCuO₃, whose films are paramagnetic metals (Wang et al., arXiv:2504.07369, 2025)."], "caution": "Some of these results are doubtful; see the notes after them.", "values": {"formation_energy_eV_per_atom": -2.156, "energy_above_hull_meV_per_atom": 44, "band_gap_eV": 1.16, "gap_is_direct": false, "least_direct_gap_eV": 1.3, "density_g_per_cm3": 5.58, "volume_Å3_per_atom": 12.87, "magnetic_order": "antiferromagnetic", "kind_of_order_is_decided_in_this_method": true, "net_moment_μB_per_formula_unit": 0.0, "dimensions_of_bonding": 3, "is_polar": true, "nearest_neighbours_Å": {"Ni–O": 1.84, "Cu–O": 1.93, "Y–O": 2.36, "Sr–O": 2.43}, "neighbours": {"Sr": "9 O at 2.43 to 3.06 Å", "Y": "8 O (2 at 2.36, 4 at 2.40 and 2 at 2.44 Å) [YO₈ cube]", "Cu": "5 O (2 at 1.93, 2 at 1.94 and 1 at 2.31 Å) [CuO₅ square pyramid]", "Ni": "4 O (2 at 1.84, 1 at 1.88 and 1 at 1.89 Å) [NiO₄, with angles of 102, 104, 108 and 136°]", "O1": "2 Ni at 1.88 and 1.89 Å (125° apart) and 2 Sr at 2.43 Å", "O2 and O3": "2 Cu at 1.93 to 1.94 Å (164 to 168° apart), 2 Y at 2.36 to 2.44 Å and 2 Sr at 2.76 to 2.81 Å", "O4": "1 Ni at 1.84 Å, 1 Cu at 2.31 Å and 4 Sr at 2.51 to 3.06 Å"}, "shortest_distances_of_other_pairs_Å": {"Y–Cu": 3.17, "Sr–Cu": 3.21, "Sr–Ni": 3.3, "Cu–Cu": 3.35, "Ni–Ni": 3.35, "Sr–Y": 3.45, "Sr–Sr": 3.75, "Y–Y": 3.84}, "lowest_mixture_of_other_formulas": [{"formula": "SrCuO2", "space_group": "Cmcm", "share_of_atoms": 0.492, "formation_energy_eV_per_atom": -1.993, "structure_is_from": "the Materials Project"}, {"formula": "Y2O3", "space_group": "Ia-3", "share_of_atoms": 0.154, "formation_energy_eV_per_atom": -3.96, "structure_is_from": "the Materials Project"}, {"formula": "SrNiO3", "space_group": "Pnma", "share_of_atoms": 0.154, "formation_energy_eV_per_atom": -1.87, "structure_is_from": "our own calculations"}, {"formula": "YCu2O4", "space_group": "C2/c", "share_of_atoms": 0.108, "formation_energy_eV_per_atom": -1.934, "structure_is_from": "the Materials Project"}, {"formula": "NiO", "space_group": "Fm-3m", "share_of_atoms": 0.092, "formation_energy_eV_per_atom": -1.234, "structure_is_from": "the Materials Project"}], "energy_above_that_mixture_meV_per_atom": 44}, "structure": {"cell": {"a": 22.707, "b": 5.466, "c": 5.394}, "sites": [["Sr", "8c", 0.1517, 0.0112, 0], ["Y", "4a", 0, 0, 0.0022], ["Cu", "8c", 0.0737, 0.5001, 0.0028], ["Ni", "4b", 0.25, 0.5687, 0.9579], ["O", "4b", 0.25, 0.6215, 0.6136], ["O", "8c", 0.0619, 0.2458, 0.2489], ["O", "8c", 0.065, 0.7467, 0.2564], ["O", "8c", 0.175, 0.0403, 0.5215]], "relaxed_in": "r²SCAN+U (U = 3 eV on Cu and 2.4 eV on Ni)", "before_relaxation": {"source": "a calculated one from the Alexandria database", "space_group": "Ima2", "cell": {"a": 23.007, "b": 5.51, "c": 5.419}, "sites": [["Sr", "8c", 0.1527, 0.0135, 0], ["Y", "4a", 0, 0, 0.0026], ["Cu", "8c", 0.0744, 0.5002, 0.0032], ["Ni", "4b", 0.25, 0.5723, 0.9597], ["O", "4b", 0.25, 0.6121, 0.6063], ["O", "8c", 0.0618, 0.2463, 0.2499], ["O", "8c", 0.0648, 0.7474, 0.256], ["O", "8c", 0.1752, 0.0396, 0.5241]]}}, "notes_on_the_results": {"notes": ["Through its 9 O, Sr shares faces with 4 Sr, 1 Y and 4 Cu, edges with 2 Ni, and corners with 5 Sr, 4 Y and 2 Ni. Through its 8 O, Y shares faces with 2 Sr, edges with 4 Y and 8 Cu, and corners with 8 Sr. Through its 5 O, Cu shares faces with 4 Sr, edges with 4 Y, and corners with 4 Cu (Cu–O–Cu 164 to 168°) and 1 Ni. Through its 4 O, Ni shares edges with 4 Sr, and corners with 4 Sr, 2 Cu and 2 Ni (Ni–O–Ni 125°).", "The formation energy is relative to fcc Sr (ferromagnetic in r²SCAN, unlike the real metal; the moments lower that metal by about 8 meV per Sr atom), hcp Y (ferromagnetic in r²SCAN, unlike the real metal; the moments lower that metal by about 40 meV per Y atom), Cu's fitted energy, Ni's fitted energy and O₂'s fitted energy.", "No other structure of this formula was found to lie lower.", "Occupations of the d shells' natural orbitals, out of 1 for each spin, with U = 3 eV on Cu and 2.4 eV on Ni: Cu, majority 1.00 × 3, 0.98, 0.97 and minority 1.00 × 3, 0.96, 0.43; Ni, majority 1.00 × 2, 0.99 × 2, 0.98 and minority 1.00 × 2, 0.46, 0.36, 0.28.", "The electrons with a U may settle in several states, and this is the lowest that a search found in this cell.", "The band gap is indirect, from the zone-boundary point k = (0.5, 0.5, 0) to a point near k = (0.5, 0.5, 0.5). The least direct gap lies at a point near k = (0.26, 0.48, 0). Here k is in the reciprocal axes of the conventional cell."]}, "run_times": {"relaxation_and_ground_state": ["The learned potential PET-OMat, first guess at the structure, which DFT may not use (26 atoms): 9 s on 4 vCPUs (AMD EPYC).", "r²SCAN+U single point, 5 runs (26 atoms): from 31 s (72 k-points, light settings) to 41 s (25 k-points, spin-polarised) on 4 vCPUs (AMD EPYC), summing to 3.0 min.", "r²SCAN+U single point, 22 runs (spin-polarised): from 22 s (26 atoms, 72 k-points, light settings) to 2.1 min (26 atoms, 243 k-points) on 16 vCPUs (AMD EPYC), summing to 17 min.", "r²SCAN+U search for the lowest filling of the orbitals, 2 runs (26 atoms, 9 k-points, spin-polarised, light settings): 37 s to 5.1 min each on 4 vCPUs (AMD EPYC).", "r²SCAN+U relaxation, 2 runs (26 atoms, spin-polarised, 6 steps): 38 s (25 k-points) and 1.8 min (147 k-points) on 16 vCPUs (AMD EPYC).", "r²SCAN+U single point with band energies, 4 runs (26 atoms, 147 k-points, spin-polarised): from 62 s (bands at 15 k-points) to 99 s (bands at 83 k-points) on 16 vCPUs (AMD EPYC), summing to 5.4 min.", "Together these used 7.1 vCPU-hours."]}}